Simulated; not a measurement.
{"formula": "Na2Se3", "space_group": "Pnma", "property": "point defect", "of": {"defect": "Se vacancy", "site": ["Se", "4c", 0.2455, 0.25, 0.843]}, "method": {"name": "r²SCAN supercell at one k-point, searched from several starting structures in PBEsol, corrected for its size, and set against HSE06's band edges", "program": "VASP 6.6.1, with our DFT code for the band edges and the permittivity, and pydefect 0.10.1 for the correction", "known_error": "Seven anion vacancies' levels were 0.6 eV from measured ones on average; formation energies were 0.5 eV off for Schottky and Frenkel pairs, nearly all in halides, and a like calculation of neutral oxygen vacancies was 0.8 eV off."}, "notes": ["Only the nearest neighbours are listed, so longer bonds may be left out."], "caution": "Some of these results are doubtful; see the notes after them.", "structure": {"cell": {"a": 14.012, "b": 8.409, "c": 4.204}, "sites": [["Na", "8d", 0.1216, 0.0265, 0.2003], ["Se", "4c", 0.0204, 0.25, 0.647], ["Se", "4c", 0.2455, 0.25, 0.843], ["Se", "4c", 0.3813, 0.25, 0.197]], "relaxed_in": "r²SCAN", "starting_structure": "a guess, made by putting other elements into another crystal's structure, and relaxing or resizing it with learned potentials"}, "values": {"host_band_gap_eV": 1.4, "stable_charges": [0], "further_charges_may_be_stable": true, "transition_levels": [], "formation_energy_with_fermi_level_at_valence_band_top_eV": {"0": 0.69}, "formation_energy_with_fermi_level_in_mid_gap_eV": 0.69, "growth_for_these_energies": {"favours_the_defect": "most", "chemical_potentials_from_elements_at_0_K_eV": {"Se": -0.07}, "in_equilibrium_with": ["solid Na₂Se₂ from the Materials Project"]}, "opposite_growth": {"chemical_potentials_from_elements_at_0_K_eV": {"Se": -0.05}, "in_equilibrium_with": ["solid NaSe₂ from the Materials Project"], "adds_to_formation_energy_eV": 0.02}}, "ground_state": {"method": "r²SCAN", "program": "our DFT code", "energy_above_hull_meV_per_atom": 0, "magnetic_order": "none"}, "notes_on_the_results": {"notes": ["Charges from +2 to −2 were calculated, in a supercell of 80 atoms whose images lie 11.9 Å apart. There, at one mean-value k-point, away from Γ, VASP relaxed eleven defect structures with PBEsol, and then, with r²SCAN, the best at each charge that the defect held. A relaxation stops, often at its first step in the second functional, once it is predicted to gain under 4 meV more in the first or 8 meV in the second, and that gain is counted. One that runs out of steps may have up to 50 meV left. The size correction (after Kumagai and Oba) uses a static permittivity of 6.0 to 18.8 by axis. Of three sites it is on the one that is lowest at a charge of 0, by 0.08 and 0.38 eV in PBEsol. Its other charges were started only there, and on another site its levels may differ.", "Aligned by the mean electrostatic potential, HSE06's valence-band top lies 0.36 eV below r²SCAN's, and its conduction-band bottom 0.24 eV above r²SCAN's, whose gap is 0.79 eV with the supercell's settings. Unless it is said below, a deep level stays put while those edges move, so its depth changes by that edge's shift.", "At a charge of 0, its nearest Se (at first 2.42 Å away) moves about 0.45 Å inwards. At a charge of −2, one Se atom nearby moves 1.6 Å, to lie between two empty sites, and then has 1 Se at 2.46 Å and 3 Na at 2.92 to 3.00 Å.", "The following capture's numbers are only for information, and aren't settled, since the energy of one of its two charges isn't. At a charge of −2 the defect can capture a hole from the valence-band top, which frees 0.81 eV. Its luminescence isn't settled, since with the atoms held the charge of −1 didn't stay on the defect, so these numbers are only for information. The atoms then move, by 13.6 amu^½ Å in mass-weighted distance, and give 0.41 eV to phonons, so the emission peaks at 0.40 eV. Of that relaxation, 0.09 eV is the correction for the cell's size, mostly for the ions' polarisation beyond it. The motion and its forces are only those within the cell. By the forces that set off that motion, the phonons' mean energy is 7 meV, and so the Huang–Rhys factor is 60. That makes the band 0.12 eV wide at half its height in the cold, and 0.34 eV at 300 K. The two states' parabolas cross 0.10 eV up, which is the classical barrier to capture without light. Any error in HSE06's gap passes into these energies. This capture is at the level (−1/−2), 0.81 eV above the valence-band top and 0.59 eV below the conduction-band bottom. That isn't among the levels above, since the state at a charge of −1 misses being stable by 0.16 eV where it comes nearest. In that state, with one unpaired electron and 74% of the atoms' spin on three Se, its nearest Se (at first 2.42 Å away) moves about 0.35 Å inwards.", "At a charge of −2, but for the move of the conduction-band bottom to HSE06's, electrons are bound hardly more deeply than in the perfect crystal, if at all, and may lie on the host. So that charge isn't counted. Whether a charge more negative than 0 is stable isn't known, since that turns on an energy that this method can't give.", "These numbers aren't settled, and are only for information. With the Fermi level at the valence-band top, the formation energy came out at 1.82 eV at a charge of −1 and 2.62 eV at −2. Counted from the valence-band top, the runs put the level (0/−2) at 0.97 eV.", "The remaining notes are on the crystal's structure and ground state.", "Learned potentials relaxed some other structures of this formula and put them higher, and DFT didn't calculate them, so one may still be lower.", "At its size, the gap in r²SCAN is typically 20 to 40% too narrow, by our tests, and can be under half the real one."]}, "run_times": {"this_property": ["Our DFT code, r²SCAN single point (20 atoms, 30 k-points): 29 s on 4 vCPUs (Intel Xeon).", "Our DFT code, HSE06 single point with band energies (20 atoms, 32 k-points, bands at 2 k-points): 2.7 min on 32 vCPUs (Intel Xeon).", "Our DFT code, r²SCAN single point with band energies (20 atoms, 42 k-points, bands at 4 k-points): 45 s on 4 vCPUs (Intel Xeon).", "Our DFT code, r²SCAN DFPT Γ-point phonons, permittivity and Born charges with their ground state (20 atoms, 48 k-points, further k-points of its own for the field's response): 3.3 min on 16 vCPUs (Intel Xeon).", "Our DFT code, r²SCAN DFPT Γ-point phonons with their ground state (20 atoms, 180 k-points): 4.6 min on 16 vCPUs (Intel Xeon).", "pydefect, finite-size charge corrections, 11 runs: 2 to 3 s each on 4 vCPUs (AMD EPYC), summing to 29 s.", "Its runs, timed or not, include those on the perfect crystal, and any on an element, but not those behind its hull of competing phases."]}}